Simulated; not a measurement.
{"formula": "Ni5O4(AsO4)2", "space_group": "C2/m", "property": "surface energy and work function", "of": {"face": "(0 1 0)", "termination": "Ni2O4, with NiO4As2 at 1.43 Å beneath it as cut"}, "method": {"name": "r²SCAN on a slab", "program": "dft", "known_error": "In our r²SCAN tests on four faces of Fe and Ni, work functions were 0.25 to 1.0 eV too low, and Fe's mean surface energy matched measurement; other magnets' are untested."}, "notes": ["Those differ slightly, which adds to the error of any difference between the runs, and can by itself fail a check.", "The slab was started in the crystal's magnetic order, and no other was tried at the face.", "The surface stress is rough: in our test on one face of a metal, it went from 0.8 to 1.9 N/m with the mesh and the thickness.", "The moments are sizes, for each element's outermost atoms, however deep those lie. Each is within a sphere whose radius is about 0.4 of its atom's shortest bond, so a change in that bond at the face changes the value by that alone.", "The cut breaks 17.1 Ni–O (1.84 to 2.00 Å) bonds per nm², for the two new faces together.", "The slab's atoms weren't shaken in DFT, so any distortion that orders the orbitals at the face may have been missed. In our tests with a U on six faces whose ions have a choice of orbitals, shaking lowered two surface energies, by 12 and 23%.", "The slab is bare and stoichiometric. A learned potential (PET-OMat) chose its cut and starting positions, from which r²SCAN relaxed it. A reconstruction may have been missed, and no other thickness was tried.", "The remaining notes are on the crystal's structure and ground state.", "Without a U, r²SCAN can turn an insulating oxide or halide with moments into a metal.", "r²SCAN can give a metal moments that are too large, or that the real one lacks, and can choose the wrong order."], "caution": "Some of these results are doubtful; see the notes after them.", "values": {"surface_energy_J_per_m2": 1.39, "work_function_eV": 4.84, "tensile_surface_stress_averaged_over_directions_N_per_m": 2.0, "outer_atoms_move_out_from_slab_middle_A": {"O": {"least": 0.05, "greatest": 0.26}, "Ni": {"least": -0.15, "greatest": 0.01}}, "moment_within_spheres_of_topmost_atoms_μB": {"Ni": 1.56}, "their_moment_within_spheres_in_the_crystal_μB": {"Ni": {"least": 1.04, "greatest": 1.37}}}, "structure": {"cell": {"a": 9.369, "b": 8.535, "c": 5.036, "beta": 96.3}, "sites": [["Ni", "2a", 0, 0, 0], ["Ni", "4g", 0, 0.3319, 0], ["Ni", "4h", 0, 0.1762, 0.5], ["As", "4i", 0.3156, 0, 0.4465], ["O", "4i", 0.131, 0, 0.3806], ["O", "4i", 0.385, 0, 0.1422], ["O", "8j", 0.0906, 0.1687, 0.8506], ["O", "8j", 0.1305, 0.3388, 0.3752]], "relaxed_in": "r²SCAN", "starting_structure": "a calculated one from the Materials Project", "slab": {"atoms": 57, "thickness_A": 12.8, "surface_cell": {"a": 5.04, "b": 9.37, "gamma": 83.7}}}, "ground_state": {"method": "r²SCAN", "program": "dft", "energy_above_hull_meV_per_atom": 39, "magnetic_order": "ferrimagnetic", "kind_of_order_is_decided_in_this_method": false}, "notes_on_the_results": {"notes": ["Relaxing forms new O–O bonds of 1.46 Å.", "In r²SCAN+U (U = 2.4 eV on Ni) the crystal has a gap of 0.12 eV. Here it's relaxed and cut without the U, which our slabs keep only for closed shells, or for magnets with a clear gap. The slab's d or f electrons may still have settled in other orbitals than the crystal's, which isn't checked directly."]}, "run_times": {"this_property": ["The learned potential PET-OMat, first guess at the structure, which DFT may not use (19 atoms): 13 s on 4 vCPUs (AMD EPYC).", "The learned potential PET-OMat, screening and relaxations of candidate slabs, 4 runs (at most 96 atoms): from 2.2 min (1 face) to 10 min (13 faces) on 16 vCPUs, summing to 18 min.", "r²SCAN relaxation in a fixed cell (57 atoms, 32 k-points, spin-polarised, cell with vacuum, 10 steps): 10 s on one H100 GPU.", "r²SCAN relaxation in a fixed cell (57 atoms, 36 k-points, spin-polarised, cell with vacuum, 6 steps): 2.1 min on 16 vCPUs (AMD EPYC 9R45).", "r²SCAN single point, 4 runs (spin-polarised): from 1.7 min (19 atoms, 1,053 k-points) to 3.7 min (57 atoms, 81 k-points, cell with vacuum) on 16 vCPUs, summing to 10 min.", "r²SCAN relaxation in a fixed cell, 2 runs (spin-polarised, cell with vacuum): 4.7 min (38 atoms, 48 k-points, 15 steps) and 6.8 min (76 atoms, 24 k-points, 8 steps) on 16 vCPUs (AMD EPYC).", "r²SCAN single point (38 atoms, 99 k-points, spin-polarised, cell with vacuum): 6.6 min on 16 vCPUs (AMD EPYC).", "r²SCAN single point, 3 runs (spin-polarised): from 1.9 min (19 atoms, 1,089 k-points) to 5.3 min (76 atoms, 54 k-points, cell with vacuum) on 16 vCPUs (AMD EPYC), summing to 11 min.", "r²SCAN single point with band energies (38 atoms, 99 k-points, bands at 29 k-points, spin-polarised, cell with vacuum): 7.8 min on 16 vCPUs (AMD EPYC).", "r²SCAN single point with band energies (76 atoms, 54 k-points, bands at 17 k-points, spin-polarised, cell with vacuum): 6.0 min on 16 vCPUs (AMD EPYC).", "Together these used 19 vCPU-hours and 10 s of an H100.", "These runs were for 4 cuts of its faces together."]}}